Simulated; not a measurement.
{"formula": "CrMnNi2", "space_group": "I-4m2", "property": "optical response and colour of a metal", "method": {"name": "r²SCAN", "program": "dft", "known_error": "In our tests on 21 metals, its reflectance near 633 nm missed the measured one by 4 percentage points in the median, but by 19 to 28 in copper, TiN and AuAl₂, and in an earlier test by 38 in VN."}, "notes": ["The spectrum is that of independent particles, without local fields or spin–orbit coupling. The free electrons' damping isn't calculated, but taken as 0.1 eV. The transitions between bands are smeared by 0.1 eV, and their lifetimes, which would smooth peaks and dips, are left out.", "A reflectance is a flat surface's at normal incidence, and the colour is that of its mirror reflection in daylight. They and ε are means over polarisations. The film is free-standing and has that mean ε, and the sunlight is AM1.5G. The sphere is far smaller than the wavelength, and a value for a range is a mean over photon energy. The dip is the lowest clear local minimum from 390 to 750 nm, and its place is only rough.", "These are the figures of the magnetic order that is given, and can change much with that order. The plasma energy and colour can be far off if the moments are false.", "The lowest plasmon is taken as the first energy at which ε₁ rises through zero with an ε₂ under 2, or under 5 if that zero is sharp. The strongest peak of energy loss can lie far higher. Over 8 eV ε₁ often grazes zero, so the plasmon can be many eV wide, and another zero could have counted. Its energy hasn't been tested against measurement.", "The remaining notes are on the crystal's structure and ground state.", "r²SCAN puts the magnetic metals Cr, Fe and Co too low in energy beside many of their compounds, so one that has been made can seem unstable, most of all where that element is among its competing phases.", "r²SCAN can give a metal moments that are too large, or that the real one lacks, and can choose the wrong order."], "structure": {"cell": {"a": 3.621, "c": 7.265}, "sites": [["Cr", "2a", 0, 0, 0], ["Mn", "2c", 0, 0.5, 0.25], ["Ni", "2b", 0, 0, 0.5], ["Ni", "2d", 0, 0.5, 0.75]], "relaxed_in": "r²SCAN", "starting_structure": "a calculated one from the Alexandria database"}, "values": {"unscreened_plasma_energy_of_free_electrons_eV": 3.73, "least_unscreened_plasma_energy_over_polarisations_eV": 3.38, "polarisation_of_plasmon_and_onset": "along c", "lowest_plasmon_eV": 12.34, "interband_onset_eV": null, "reflectance_percent": {"450 nm": 61, "550 nm": 57, "633 nm": 58, "650 nm": 58}, "permittivity_at_633_nm": {"ε1": 8.9, "ε2": 32}, "dip_in_reflectance": {"wavelength_nm": 720, "reflectance_percent": 55}, "interband_ε2": {"0.5 eV": 36, "0.75 eV": 37, "1 eV": 33, "1.25 eV": 28, "1.5 eV": 27, "2 eV": 32, "3 eV": 23, "5 eV": 8.5}, "colour_CIELAB": {"L*": 81, "a*": 1, "b*": -3, "C*": 3}, "sunlight_absorbed_by_an_opaque_piece_percent": 41, "daylight_through_a_10_nm_film_percent": 14, "width_of_hyperbolic_range_eV": 0.0, "absorption_of_a_small_sphere_in_water_um2_per_um3": {"400 to 700 nm": 9.2, "700 to 1350 nm": 4.1}, "mean_interband_ε2_from_800_to_2500_nm": 32}, "ground_state": {"method": "r²SCAN", "program": "dft", "energy_above_hull_meV_per_atom": 105, "magnetic_order": "ferrimagnetic"}, "notes_on_the_results": {"notes": ["The free electrons' plasma energy is 3.73 eV (3.4 across c and 4.3 along c). The plasmon is given for light polarised along c, where the crystal conducts best. That polarisation's ε₁ first rises through zero at 1.47 eV, but with an ε₂ of 28 that is too damped to count as a plasmon. The lowest zero that is sharp, or has little loss, is the plasmon at 12.34 eV.", "Up to 8 eV, the mean ε₂ of the transitions between bands has a local peak of 4.0 at 7.5 eV. For light polarised along c, the ε₂ of the transitions between bands is already over 1 at 0.3 eV, the lowest energy that is looked at, so no onset is given. A clear window, in which it stays under 1 just above the plasmon, is looked for only where the plasmon lies under 5 eV.", "At 633 nm, depending on the polarisation, it reflects 59% across c and 56% along c, a contrast of 3 points.", "The absorption of a small sphere of it in water has no strong, clear peak between 0.5 and 5 eV, but rises to 60 μm² per μm³ by 5 eV. The sphere's plasmon needs ε₁ near −3.5 and a small ε₂.", "From 0.60 eV to 1.46 eV, ε₁ is negative for one polarisation and positive for another, and that is the widest of several such stretches. But to count as hyperbolic it has to be larger in size than ε₂ in both, and no such range is 0.05 eV wide. Within that stretch it comes nearest at 0.80 eV, where ε is 7.0 + 35i across c and −9.2 + 45i along c."]}, "run_times": {"this_property": ["r²SCAN single point with independent-particle optics (4 atoms, 4,500 k-points, 2,250-point k-mesh for the optics, 71 bands, k·p interpolation between the k-points, spin-polarised): 4.5 min on 4 vCPUs (Intel Xeon)."]}}